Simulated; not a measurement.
{"series": "On fluorinated β-Ga₂O₃(010), with 11.6 F per nm², SiCl₄ hands one Cl after another to one Ga atom", "what_changes": "the number that the atom has already", "about": "These values are gathered from the members' own records, and the series may have further members that aren't given here. A pair of members is compared in the methods that have both. The methods disagree on it if two put it in opposite orders, each by more than any stated margin, and it's otherwise too close to tell if one is within that margin. Signs are counted likewise. A percentage is null where the mean size is within the margin. Agreement between methods doesn't show that they're right.", "quantities": [{"quantity": "the saddle's energy from the gas, in eV", "methods_and_checks": ["A model of a step in thermal atomic layer etching. Materials and reagents are varied systematically, so this pair needn't be a known or workable etch. A star marks what is bound to the surface. Each gas is the one written molecule, though some would condense or form dimers, as those of Al and Ga do strongly. Plane-wave PAW DFT on slabs in the DFT code, with no zero-point terms. A learned potential proposed the structures, r²SCAN+rVV10 converged them, and any other method is a single point on those. This sort missed our check against the temperatures at which chlorosilanes begin to exchange Cl for F on fluoride powders, which tests only an order. Over 14 cases, the path's highest point over the free reagent in r²SCAN+rVV10 put 16 of 22 like pairs (73%) in the measured order, where the mark was 75% and chance gives 50%. No other reagent or sort of surface was tested. Si(CH₃)₄, which doesn't react, lay above SiCl₄ on 5 of the 5 fluorides that have both values, where the mark was 5 of 6. No single step's measured barrier was found. RPBE has no dispersion term, so can put a state that dispersion binds, as it does a large adsorbed molecule, far too high. The methods' agreement is therefore also counted without it. A search with twice the effort and another seed led DFT to a highest saddle or a product over 0.1 eV lower in 8 of 28 repeated cases (by up to 1.19 eV), and to another sort of outcome in 3. On bare oxides alone, it found a lower one in 4 of 7. "], "members": [{"member": "0", "note": "F* + SiCl₄ → Cl* + SiFCl₃. Si goes to a terminal F that isn't bonded to that Ga atom. The Si–F bond forms before the path's start. A rough scan in DFT found no higher saddle on the way into that adduct. Once the gas had left, the ligand moved to another atom. It's on the prepared surface, which can rebuild to a lower form. Its own record lists a doubt.", "r²SCAN+rVV10": -0.37, "HSE06-D3(BJ)": -0.31, "rev-vdW-DF2": -0.13, "RPBE": 1.08, "ωB97M-V": -0.33}, {"member": "1", "note": "No reliable value was found."}, {"member": "2", "note": "F* + SiCl₄ → Cl* + SiFCl₃. Si goes to a bridging F of the same Ga atom. Other bonds have also changed by the path's end. It's on the prepared surface, which can rebuild to a lower form. The forms with several ligands are from one search alone. Its starting surface may be metastable. Its own record lists a doubt.", "r²SCAN+rVV10": 1.55, "HSE06-D3(BJ)": 1.52, "rev-vdW-DF2": 1.64, "RPBE": 2.86, "ωB97M-V": 1.52}], "agreement": {"margin": 0.03, "all methods but RPBE": {"on_each_member's_sign": {"agree": 2, "disagree": 0}, "on_each_pair's_order": {"agree": 1, "disagree": 0}}, "all methods": {"on_each_member's_sign": {"agree": 1, "disagree": 1}, "on_each_pair's_order": {"agree": 1, "disagree": 0}}, "HSE06-D3(BJ) against r²SCAN+rVV10": {"on_each_member's_sign": {"agree": 2, "disagree": 0}, "on_each_pair's_order": {"agree": 1, "disagree": 0}, "mean_difference": 0.015, "mean_absolute_difference_as_percent_of_the_mean_size": 4.7, "mean_absolute_difference_in_changes_between_members_as_percent_of_their_mean_size": 4.7}, "rev-vdW-DF2 against r²SCAN+rVV10": {"on_each_member's_sign": {"agree": 2, "disagree": 0}, "on_each_pair's_order": {"agree": 1, "disagree": 0}, "mean_difference": 0.165, "mean_absolute_difference_as_percent_of_the_mean_size": 17.2, "mean_absolute_difference_in_changes_between_members_as_percent_of_their_mean_size": 7.8}, "ωB97M-V against r²SCAN+rVV10": {"on_each_member's_sign": {"agree": 2, "disagree": 0}, "on_each_pair's_order": {"agree": 1, "disagree": 0}, "mean_difference": 0.005, "mean_absolute_difference_as_percent_of_the_mean_size": 3.6, "mean_absolute_difference_in_changes_between_members_as_percent_of_their_mean_size": 3.6}, "RPBE against r²SCAN+rVV10": {"on_each_member's_sign": {"agree": 1, "disagree": 1}, "on_each_pair's_order": {"agree": 1, "disagree": 0}, "mean_difference": 1.38, "mean_absolute_difference_as_percent_of_the_mean_size": 143.8, "mean_absolute_difference_in_changes_between_members_as_percent_of_their_mean_size": 7.3}}}, {"quantity": "the reaction energy, in eV", "methods_and_checks": ["A model of a step in thermal atomic layer etching. Materials and reagents are varied systematically, so this pair needn't be a known or workable etch. A star marks what is bound to the surface. Each gas is the one written molecule, though some would condense or form dimers, as those of Al and Ga do strongly. Plane-wave PAW DFT on slabs in the DFT code, with no zero-point terms. A learned potential proposed the structures, r²SCAN+rVV10 converged them, and any other method is a single point on those. This sort missed our check against the temperatures at which chlorosilanes begin to exchange Cl for F on fluoride powders, which tests only an order. Over 14 cases, the path's highest point over the free reagent in r²SCAN+rVV10 put 16 of 22 like pairs (73%) in the measured order, where the mark was 75% and chance gives 50%. No other reagent or sort of surface was tested. Si(CH₃)₄, which doesn't react, lay above SiCl₄ on 5 of the 5 fluorides that have both values, where the mark was 5 of 6. No single step's measured barrier was found. RPBE has no dispersion term, so can put a state that dispersion binds, as it does a large adsorbed molecule, far too high. The methods' agreement is therefore also counted without it. A search with twice the effort and another seed led DFT to a highest saddle or a product over 0.1 eV lower in 8 of 28 repeated cases (by up to 1.19 eV), and to another sort of outcome in 3. On bare oxides alone, it found a lower one in 4 of 7. "], "members": [{"member": "0", "note": "F* + SiCl₄ → Cl* + SiFCl₃. It's on the prepared surface, which can rebuild to a lower form. The surface after is in the lowest form that was found with the ligand on that atom, and not the path's own. Its own record lists a doubt.", "r²SCAN+rVV10": -0.93, "rev-vdW-DF2": -0.86, "RPBE": -0.68, "HSE06-D3(BJ)": -0.97, "ωB97M-V": -0.91}, {"member": "1", "note": "F* + SiCl₄ → Cl* + SiFCl₃. It's on the prepared surface, which can rebuild to a lower form. Its own record lists a doubt. ", "r²SCAN+rVV10": -0.54, "HSE06-D3(BJ)": -0.6, "rev-vdW-DF2": -0.53, "RPBE": -0.37, "ωB97M-V": -0.54}, {"member": "2", "note": "F* + SiCl₄ → Cl* + SiFCl₃. It's on the prepared surface, which can rebuild to a lower form. The forms with several ligands are from one search alone. Its starting surface may be metastable. Other bonds changed too, so its value isn't this step's."}], "agreement": {"margin": 0.03, "all methods but RPBE": {"on_each_member's_sign": {"agree": 2, "disagree": 0}, "on_each_pair's_order": {"agree": 1, "disagree": 0}}, "all methods": {"on_each_member's_sign": {"agree": 2, "disagree": 0}, "on_each_pair's_order": {"agree": 1, "disagree": 0}}, "rev-vdW-DF2 against r²SCAN+rVV10": {"on_each_member's_sign": {"agree": 2, "disagree": 0}, "on_each_pair's_order": {"agree": 1, "disagree": 0}, "mean_difference": 0.04, "mean_absolute_difference_as_percent_of_the_mean_size": 5.4, "mean_absolute_difference_in_changes_between_members_as_percent_of_their_mean_size": 15.4}, "HSE06-D3(BJ) against r²SCAN+rVV10": {"on_each_member's_sign": {"agree": 2, "disagree": 0}, "on_each_pair's_order": {"agree": 1, "disagree": 0}, "mean_difference": -0.05, "mean_absolute_difference_as_percent_of_the_mean_size": 6.8, "mean_absolute_difference_in_changes_between_members_as_percent_of_their_mean_size": 5.1}, "ωB97M-V against r²SCAN+rVV10": {"on_each_member's_sign": {"agree": 2, "disagree": 0}, "on_each_pair's_order": {"agree": 1, "disagree": 0}, "mean_difference": 0.01, "mean_absolute_difference_as_percent_of_the_mean_size": 1.4, "mean_absolute_difference_in_changes_between_members_as_percent_of_their_mean_size": 5.1}, "RPBE against r²SCAN+rVV10": {"on_each_member's_sign": {"agree": 2, "disagree": 0}, "on_each_pair's_order": {"agree": 1, "disagree": 0}, "mean_difference": 0.21, "mean_absolute_difference_as_percent_of_the_mean_size": 28.6, "mean_absolute_difference_in_changes_between_members_as_percent_of_their_mean_size": 20.5}}}]}